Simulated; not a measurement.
{"formula": "BiInTa2O8", "space_group": "P-1", "property": "Bader charges", "method": {"name": "r²SCAN, with Bader's analysis of the density", "program": "our DFT code", "known_error": "In our tests on over 100 crystals, our DFT code's and VASP's mean charges of an element differed by 0.01 e in the median, and by about 0.3 e at most, in perchlorates, where our DFT code's match a calculation with all the electrons."}, "notes": ["A Bader charge is not an oxidation state: in a salt it's usually smaller, and in an alloy it also counts how the atoms share the space.", "Our own script averages the atoms' charges, and gives any maximum of the density on a bond between two like atoms of a non-metal or metalloid to those atoms.", "The values leave out spin–orbit coupling.", "The remaining notes are on the crystal's structure and ground state.", "With spin–orbit coupling a gap in r²SCAN is usually too narrow, so it needn't be nearer the real one than the gap without."], "values": {"mean_charges_e": {"Bi": 2.06, "In": 2.03, "Ta": 3.03, "O": -1.27}, "mean_basin_volumes_Å3": {"Bi": 17.1, "In": 11.8, "Ta": 9.2, "O": 13.2}}, "structure": {"cell": {"a": 5.368, "b": 7.6, "c": 7.643, "alpha": 100.68, "beta": 91.41, "gamma": 91.85}, "sites": [["Bi", "2i", 0.2477, 0.12, 0.3693], ["In", "2i", 0.2186, 0.1818, 0.8665], ["Ta", "2i", 0.2519, 0.6791, 0.8255], ["Ta", "2i", 0.2788, 0.654, 0.3196], ["O", "2i", 0.0241, 0.8347, 0.3746], ["O", "2i", 0.0694, 0.4429, 0.2918], ["O", "2i", 0.0891, 0.906, 0.8213], ["O", "2i", 0.1317, 0.6782, 0.0596], ["O", "2i", 0.3647, 0.6714, 0.5643], ["O", "2i", 0.4114, 0.4376, 0.8009], ["O", "2i", 0.4313, 0.199, 0.1037], ["O", "2i", 0.4912, 0.8877, 0.3154]], "relaxed_in": "r²SCAN", "starting_structure": "a calculated one from the Alexandria database"}, "ground_state": {"method": "r²SCAN", "program": "our DFT code", "energy_above_hull_meV_per_atom": 29, "magnetic_order": "none"}, "notes_on_the_results": {"notes": ["The remaining notes are on the crystal's structure and ground state.", "Without spin–orbit coupling, a wide gap in r²SCAN of an oxide of Bi is typically within about 10% of the measured edge of absorption."]}, "run_times": {"this_property": ["Our DFT code, r²SCAN single point with Bader charges (24 atoms, 128 k-points): 31 s on 16 vCPUs (AMD EPYC)."]}}